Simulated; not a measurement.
{"formula": "CaZrSi2O7", "space_group": "C2", "property": "Pockels effect", "method": {"name": "r²SCAN perturbation theory for χ⁽²⁾, the Raman tensors, the Born charges and the vibrations at Γ, in a clamped cell at 0 K and at low optical frequency", "program": "The DFT code, with our own scripts for combining those by Veithen, Gonze and Ghosez's formula", "known_error": "In our tests on ten bulk crystals with gaps over 1.5 eV in r²SCAN, a main entry was typically 16% from the measured one and 0.6 to 1.3 times it, but three or four times off against films of AlN and GaN, and other entries were rougher."}, "notes": ["r is in Voigt's notation, with x along a, y along b and z normal to both. Symmetry gives the entries that aren't listed, and all change sign in the inverted crystal.", "Each largest value is over all polarisations of the light and directions of the field. The field's sense, which isn't given, is the one that makes r positive, and its parts' signs follow that.", "A field E changes the refractive index n by −n³rE/2.", "The electrons' and the ions' parts are given for the six largest entries only.", "The remaining notes are on the crystal's structure and ground state.", "The gap in r²SCAN is typically 20 to 30% too narrow, by our tests."], "values": {"largest_r_pm_per_V": 3.3, "largest_n3r_pm_per_V": 18.3, "largest_n3r_over_the_permittivity_along_the_field_pm_per_V": 1.34, "of_the_largest_r": {"light_polarised": "at θ = 44° from z and φ = 102° from x", "field": "at θ = 51° from z and φ = 167° from x", "electrons_part_pm_per_V": 0.68, "ions_part_pm_per_V": 2.62, "clamped_permittivity_along_the_field": 15.0, "vibrations_that_give_most": [{"frequency_cm-1": 83, "part_pm_per_V": 1.38, "kinetic_energy": "77% on Ca and 10% on O"}, {"frequency_cm-1": 287, "part_pm_per_V": 0.32, "kinetic_energy": "54% on O, 29% on Zr and 15% on Ca"}]}, "of_the_largest_n3r_over_the_permittivity": {"light_polarised": "at θ = 39° from z and φ = 123° from x", "field": "at θ = 54° from z and φ = 114° from x", "refractive_index": 1.763, "r_pm_per_V": 2.7, "electrons_part_pm_per_V": 0.69, "ions_part_pm_per_V": 2.01, "clamped_permittivity_along_the_field": 11.0, "vibrations_that_give_most": [{"frequency_cm-1": 83, "part_pm_per_V": 0.65, "kinetic_energy": "77% on Ca and 10% on O"}, {"frequency_cm-1": 287, "part_pm_per_V": 0.33, "kinetic_energy": "54% on O, 29% on Zr and 15% on Ca"}]}, "r_pm_per_V": {"r41": 2.59, "r43": -1.92, "r32": -1.47, "r63": 1.0, "r52": 0.98, "r22": 0.86, "r12": -0.21, "r61": 0.13}, "electrons_parts_pm_per_V": {"r41": 0.52, "r43": -0.34, "r32": -0.36, "r63": 0.51, "r52": 0.53, "r22": 0.53}, "ions_parts_pm_per_V": {"r41": 2.07, "r43": -1.58, "r32": -1.11, "r63": 0.49, "r52": 0.45, "r22": 0.33}, "refractive_indices_for_light_polarised": {"at θ = 17° from z and φ = 180° from x": 1.753, "along b": 1.79, "at θ = 73° from z and φ = 0° from x": 1.799}}, "measured": ["Measured: refractive index 1.736 (gittinsite, at 589 nm)."], "structure": {"cell": {"a": 6.855, "b": 8.675, "c": 4.69, "beta": 101.52}, "sites": [["Ca", "2a", 0, 0, 0], ["Zr", "2a", 0, 0.6084, 0], ["Si", "4c", 0.2132, 0.2858, 0.4186], ["O", "2b", 0, 0.2338, 0.5], ["O", "4c", 0.1247, 0.7929, 0.2802], ["O", "4c", 0.1909, 0.4469, 0.2366], ["O", "4c", 0.235, 0.6464, 0.7872]], "relaxed_in": "r²SCAN", "starting_structure": "a measured one from the Crystallography Open Database"}, "ground_state": {"method": "r²SCAN", "program": "dft", "energy_above_hull_meV_per_atom": 9, "magnetic_order": "none"}, "notes_on_the_results": {"notes": ["The electrons' response keeps r²SCAN's own gap, which is about 5.4 eV on its k-mesh, though a mesh can miss the band edges. The cell is clamped, as above its acoustic resonances, so the part that a piezoelectric strain adds is left out.", "The product n³r is largest for about the same light and field as r."]}, "run_times": {"this_property": ["r²SCAN DFPT Raman tensors and χ⁽²⁾ with their ground state (11 atoms, 36 k-points, 4×4×4 k-mesh for the density and further k-points of its own for the field's response): 36 s on 16 vCPUs (AMD EPYC).", "r²SCAN DFPT Γ-point phonons, permittivity and Born charges with their ground state (11 atoms, 75 k-points, further k-points of its own for the field's response): 24 s on 16 vCPUs (AMD EPYC).", "Together these used 16 vCPU-minutes."]}}